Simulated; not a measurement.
{"formula": "CdInCrO4", "space_group": "Imma", "property": "effective masses", "method": {"name": "r²SCAN+U without spin–orbit coupling or phonons, as the bare bands' conductivity masses, averaged over each edge's carriers at 300 K", "program": "The DFT code and BoltzTraP2 26.3.1"}, "notes": ["A carrier's mass is the harmonic mean over directions.", "The distance to the next band is the least at one k-point, among the states within 0.1 eV of the edge.", "Spin–orbit coupling on its heavy atoms can change the masses markedly.", "The moments are held in their order, which a real crystal may have lost at 300 K. Another order, even of nearly the same energy, can halve or double a heavy mass.", "These masses can depend strongly on the U, and with the same U two codes differed by a quarter in one of our tests. Real carriers in such a crystal may hop as small polarons, which are left out.", "The remaining notes are on the crystal's structure and ground state.", "In our tests on oxides, the gap in r²SCAN with a U missed measured ones by 0.5 eV on average, and was about as often too wide as too narrow.", "r²SCAN+U can choose the wrong magnetic order, or give one to a crystal that really has none."], "caution": "Some of these results are doubtful; see the notes after them.", "values": {"electron_mass_mₑ": 0.32, "electron_masses_by_direction_mₑ": {"along b": 0.3, "along c": 0.31, "along a": 0.34}, "electron_density_of_states_mass_mₑ": 0.31, "effective_density_of_conduction_states_at_300_K_per_cm3": 4.3e+18, "distance_to_the_next_conduction_band_of_its_spin_eV": 0.75, "hole_mass_mₑ": 3.7, "hole_masses_by_direction_mₑ": {"along a": 1.4, "along b": 21, "along c": 36}, "hole_density_of_states_mass_mₑ": 6.4, "effective_density_of_valence_states_at_300_K_per_cm3": 4.1e+20, "distance_to_the_next_valence_band_of_its_spin_eV": 0.0}, "structure": {"cell": {"a": 6.17, "b": 6.395, "c": 8.973}, "sites": [["Cd", "4e", 0, 0.25, 0.6282], ["In", "4a", 0, 0, 0], ["Cr", "4c", 0.25, 0.25, 0.25], ["O", "8h", 0, 0.0422, 0.2424], ["O", "8i", 0.2308, 0.25, 0.0259]], "relaxed_in": "r²SCAN+U (U = 1 eV on Cr)", "starting_structure": "a calculated one from the Alexandria database"}, "ground_state": {"method": "r²SCAN+U", "program": "dft", "energy_above_hull_meV_per_atom": 30, "magnetic_order": "antiferromagnetic"}, "notes_on_the_results": {"notes": ["The gap of these bands, 1.72 eV, is well under HSE06's, 2.88, but HSE06 can overstate the gaps of such compounds, so either may be the nearer.", "The magnetic cell is twice as large as the crystal's primitive cell. That folds the bands, so the next band can be the same one, brought from another wavevector."], "on_the_method": {"known_error": "We have no test on magnets or on bands as narrow as its holes', whose masses depend strongly on the functional and the U, and whose real carriers often hop as small polarons."}}, "run_times": {"this_property": ["r²SCAN+U single point with band energies, 6 runs (28 atoms, 108 k-points, spin-polarised): from 64 s (bands at 67 k-points) to 4.1 min (bands at 320 k-points) on 16 vCPUs (Intel Xeon), summing to 12 min.", "BoltzTraP2, band interpolation and Boltzmann transport (28 atoms, 14 bands, 530 irreducible k-points): 13 s on 4 vCPUs (AMD EPYC).", "Together these used 3.3 vCPU-hours."]}}